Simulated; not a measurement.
{"formula": "PdPtGa4", "space_group": "P4/mmm", "property": "orbital make-up of the electronic states", "method": {"name": "r²SCAN, with Löwdin's projections of the states", "program": "our DFT code", "known_error": "In our tests on 61 crystals, our DFT code and VASP agreed within 0.05 eV on a centre and 1 point on a share nine times in ten, but another choice of orbitals often changes a share by 10 to 60% of itself, and typically moves a centre by 0.1 eV, or by 0.3 for an early metal's d and 0.7 for a metal's p."}, "notes": ["Our DFT code projects the states on free atoms' orbitals, made orthogonal by Löwdin's method, and our own script averages over energy, so counts and shares are approximate.", "A shell's centre is the mean energy of the middle 80% of its filled states, over all its element's atoms, and its marks are the means around their 10% and 90% points. Its count includes its share of the bonds, so a formally empty shell has one too.", "Energies are from the Fermi level, and states are counted down to −12 eV, or −17 for Ga 4s and Ga 4p. A shell may have gaps between its marks, so its centre is a mean and needn't be a level. Weight in a distant band can pull a mark far out, and the centre too.", "Densities of states are of both spins, and are converged to about 5%, except beside narrow peaks and in dips. Those at the Fermi level are averaged over about 0.1 eV, so beside a steep edge they take in its tail.", "The rest of the states lies in shells that aren't named, such as most elements' outer s, or in no orbital, as between the atoms. Most metals' empty p shells aren't projected on, so their neighbours' counts and shares take in part of that weight.", "These states are calculated without spin–orbit coupling, which would split Pt 5d."], "structure": {"cell": {"a": 4.196, "c": 5.91}, "sites": [["Pd", "1a", 0, 0, 0], ["Pt", "1d", 0.5, 0.5, 0.5], ["Ga", "4i", 0, 0.5, 0.2486]], "relaxed_in": "r²SCAN", "starting_structure": "a calculated one from the Alexandria database"}, "values": {"filled_shells": {"Pd 4d": {"electrons_per_atom": 9.2, "centre_eV": -3.96, "lower_mark_eV": -5.7, "upper_mark_eV": -2.6}, "Pt 5d": {"electrons_per_atom": 8.9, "centre_eV": -4.05, "lower_mark_eV": -6.0, "upper_mark_eV": -2.3}, "Ga 4s": {"electrons_per_atom": 1.1, "centre_eV": -6.71, "lower_mark_eV": -9.6, "upper_mark_eV": -1.7}, "Ga 4p": {"electrons_per_atom": 2.0, "centre_eV": -3.82, "lower_mark_eV": -8.2, "upper_mark_eV": -0.6}}, "states_at_the_fermi_level_per_eV_per_atom": 0.35, "mean_states_per_eV_per_atom_in_ranges_from_the_fermi_level": {"−1.5 to 0 eV": 0.38, "−0.3 to 0 eV": 0.38, "0 to 0.3 eV": 0.36, "0 to 1.5 eV": 0.3}, "shares_at_the_fermi_level_percent": {"Ga 4p": 61, "Ga 4s": 14, "Pt 5d": 11, "Pd 4d": 8, "the rest": 5}, "states_at_the_fermi_level_per_eV_per_atom_of_its_element": {"Pd 4d": 0.18, "Pt 5d": 0.23, "Ga 4s": 0.073, "Ga 4p": 0.32}}, "ground_state": {"method": "r²SCAN", "program": "our DFT code", "energy_above_hull_meV_per_atom": 13, "magnetic_order": "none"}, "notes_on_the_results": {"notes": ["Within 1.5 eV of the Fermi level the density of states, per eV and atom and averaged over about 0.1 eV, is highest (0.42) at −0.90 eV. Within 1.5 eV of the Fermi level it is lowest (0.20) at the upper end of that range."]}, "run_times": {"this_property": ["Our DFT code, r²SCAN single point with density of states (6 atoms, 486 k-points, 2,816-point k-mesh for the density of states): 27 s on 4 vCPUs (AMD EPYC)."]}}